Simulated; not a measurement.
{"material": "amorphous SiO₂/largely crystalline HfO₂ with an oxide layer of 50% Ce and 50% Y", "family": "dipole layers between amorphous silica and largely crystalline hafnia", "design": {"dopant": "Y", "codopant": "Ce", "share": 50}, "added_cations_1e14_per_cm2": {"Ce": 3.63, "Y": 3.63}, "method": "Learned potentials made this structure. NEP89 quenched the two films, and PET-MAD relaxed them, and then, with every mass set to 25 u, melted the middle of the stack at 5000 K, held it at 3200 K for 4.5 ps, cooled it to 1400 K in 9 ps and then to 100 K, and relaxed it. r²SCAN at 500 eV (PAW, Γ point, dipole correction) then relaxed it for up to 12 steps, towards 0.12 eV/Å. Atoms tagged 0 stayed where the potentials put them, and those tagged 2 moved as one body. The undoped stacks' and crystalline oxides' values were calculated beforehand in the DFT code, with the same PAW files. A threshold shift is the vacuum step of a blank, which is the same stack with a layer of HfO₂, less this stack's.", "check_against_measurements": "This method missed its check: for six elements, differences between mean shifts were 0.32 V off, where 0.25 was allowed and predicting no change gives 0.44. That supports a large change's direction, and not its size. The other quantities are unchecked. No measured shift was compared for Ce. Measured with Y alone, in other stacks: −0.14 V for 0.1 nm of its oxide, and −0.22 V for 0.7 nm (Zheng et al., IEEE Transactions on Electron Devices, 2022).", "limits": "There is no silicon channel, gate metal or fixed charge, and the layer was put at the interface by hand. The potentials have no explicit long-range electrostatics. PET-MAD's energies favour large dipoles more than r²SCAN's do, so it probably exaggerates differences between layers. The slab's free faces can set its gap. The melt's height is fixed by an assumed volume for each oxide, which the added thickness mostly repeats.", "note": "This is one small glass. Its step scatters from glass to glass by 0.6 to 1.2 V, depending on the layer, so only the mean of many is a prediction. A state's shares are as the DFT code divides it among the atoms, and another division would give other shares.", "zero_of_the_shifts": "The blank only adds HfO₂ to HfO₂, which should shift nothing, yet its vacuum step lies 0.26 ± 0.05 V from that of the stack with no layer, for an unknown cause. So the zero of these shifts is unsure by about that much, and those from the blank were mostly more negative than the measured ones.", "threshold_shift_of_all_cells_V": {"mean": -0.413, "standard_error": 0.062, "cells": 125, "mean_from_the_stack_with_no_layer": -0.145}, "r2SCAN": {"vacuum_step_hafnia_less_silica_eV": -0.164, "slab_gap_eV": 0.45, "highest_filled_state_shares": {"O": 0.95, "Si": 0.0, "Hf": 0.05, "Ce": 0.0, "Y": 0.0}, "lowest_empty_state_shares": {"O": 0.05, "Si": 0.0, "Hf": 0.0, "Ce": 0.95, "Y": 0.0}, "threshold_shift_V": -1.356, "largest_force_left_eV_per_angstrom": 0.606, "dopants": {"Ce": {"effective_coordination_number": 4.61, "oxygen_bond_angstrom": 2.203, "share_of_its_oxygens_on_Si": 0.18, "share_of_its_oxygens_on_Hf": 0.53}, "Y": {"effective_coordination_number": 5.16, "oxygen_bond_angstrom": 2.258, "share_of_its_oxygens_on_Si": 0.17, "share_of_its_oxygens_on_Hf": 0.56}}, "Si_O_Si_bridges": 45, "oxygens_on_one_Si": 6, "O_O_bonds": 0}, "structure_from_the_learned_potentials": {"cell_angstrom": [10.5, 10.5, 30.0], "elements": "O Si O Si O O O Si O O Si Si O O Si Si O Si O Si O O O O O O Si O O Si Si O Si O O O O O O O O O Si O Si Si Si Si O O O O O O O O Si Si O O O O Si Si O O Si O O O O Si O O Hf O Hf O O O O O O O Hf Hf O Hf O O O O O O O O O O O Hf O Hf O O O Hf Hf O Hf O Hf O O O O Hf O O O O O Hf Hf Hf O Hf O Hf O O O O O Hf Hf O Hf Hf Hf O Hf O Hf O O O O Ce O O O Y O O Ce Y Ce O Y O O Ce O O O Y", "tags": "1001101011100111000101100011100111001000000110010111100010001011001111101211211111111112221221112222222121112221222121212221111122212112222111221111111111111111111111", "positions_angstrom": [[7.006, 3.791, 11.714], [8.084, 5.656, 6.869], [2.458, 1.23, 8.066], [0.365, 1.987, 12.121], [4.118, 6.183, 10.206], [4.621, 7.228, 5.774], [2.533, 3.146, 10.09], [8.967, 0.831, 7.454], [7.396, 0.966, 15.068], [5.711, 8.509, 10.939], [2.92, 3.409, 11.625], [7.81, 8.662, 7.071], [7.625, 8.585, 8.704], [8.23, 6.902, 10.839], [3.102, 6.382, 11.458], [6.703, 9.305, 9.896], [8.011, 5.58, 8.498], [2.859, 3.557, 6.036], [8.404, 7.239, 6.542], [7.857, 6.852, 12.448], [5.014, 1.647, 7.512], [8.272, 8.214, 13.185], [9.479, 2.873, 12.27], [6.356, 9.006, 6.439], [0.539, 3.223, 8.234], [4.599, 8.04, 8.238], [5.948, 2.546, 11.519], [9.291, 4.567, 10.428], [2.389, 9.882, 13.234], [5.016, 5.669, 6.188], [3.93, 6.607, 8.664], [7.725, 10.098, 10.878], [1.226, 7.391, 9.47], [2.834, 4.946, 12.108], [9.648, 1.973, 6.505], [4.716, 5.544, 7.766], [0.629, 1.25, 10.675], [10.43, 6.488, 9.222], [6.643, 5.344, 6.104], [5.637, 10.237, 9.028], [2.336, 6.854, 8.422], [2.965, 3.714, 7.648], [6.07, 1.26, 8.659], [6.251, 6.815, 12.776], [3.721, 10.085, 14.248], [10.417, 3.417, 6.715], [4.815, 8.59, 6.708], [0.764, 9.829, 13.055], [9.85, 0.458, 8.748], [0.11, 9.495, 11.542], [0.047, 9.086, 14.255], [1.737, 2.739, 12.521], [1.725, 7.053, 10.974], [3.967, 4.629, 5.441], [7.546, 1.38, 8.012], [0.984, 8.976, 9.313], [5.226, 8.049, 12.427], [3.644, 0.997, 6.923], [3.87, 9.921, 6.493], [9.304, 4.615, 6.484], [4.422, 2.915, 11.945], [1.226, 3.705, 5.733], [8.978, 5.986, 9.711], [8.583, 4.142, 11.784], [8.76, 9.914, 6.666], [3.258, 1.998, 5.677], [0.195, 10.268, 10.019], [3.949, 1.156, 14.516], [5.951, 2.207, 9.949], [8.553, 5.389, 12.872], [0.08, 0.843, 13.228], [2.073, 2.758, 8.6], [3.382, 4.587, 18.718], [3.25, 8.966, 22.737], [8.478, 3.424, 19.092], [8.467, 7.512, 20.837], [1.498, 7.852, 23.022], [1.536, 7.591, 20.851], [6.051, 9.771, 17.679], [6.715, 4.497, 18.631], [5.082, 9.364, 13.423], [10.245, 4.581, 18.592], [5.017, 4.898, 20.574], [9.952, 2.832, 15.098], [3.386, 0.608, 20.385], [3.358, 6.2, 20.299], [6.883, 1.887, 19.019], [10.248, 10.439, 24.125], [8.497, 4.036, 24.551], [4.996, 4.036, 24.559], [10.304, 2.013, 18.81], [8.5, 1.23, 24.5], [1.5, 9.29, 24.549], [1.663, 3.038, 16.934], [8.492, 5.077, 15.702], [1.517, 5.095, 20.416], [10.247, 8.966, 22.736], [8.496, 9.288, 24.551], [4.997, 6.479, 24.502], [3.249, 5.186, 24.127], [10.245, 1.189, 22.54], [3.25, 10.435, 24.128], [1.495, 6.48, 24.494], [5.139, 10.164, 20.563], [1.494, 1.232, 24.498], [10.24, 0.976, 20.527], [10.233, 6.196, 20.343], [8.51, 5.018, 20.427], [6.748, 10.437, 24.127], [3.25, 3.716, 22.736], [8.496, 2.6, 23.025], [8.579, 2.352, 20.893], [6.744, 3.717, 22.738], [3.25, 1.189, 22.545], [4.998, 9.287, 24.554], [1.64, 3.475, 19.136], [6.742, 6.44, 22.545], [3.244, 9.91, 18.729], [6.745, 8.968, 22.735], [8.62, 10.474, 17.396], [10.247, 6.438, 22.541], [8.496, 7.852, 23.025], [6.746, 5.185, 24.129], [1.584, 8.751, 19.07], [1.309, 2.401, 20.902], [6.736, 0.728, 20.612], [4.972, 7.383, 20.942], [4.38, 8.65, 17.36], [1.5, 4.038, 24.551], [3.249, 6.439, 22.544], [5.001, 1.23, 24.503], [6.625, 7.164, 18.776], [8.499, 6.477, 24.495], [4.975, 3.334, 19.172], [6.667, 6.115, 20.463], [10.249, 3.714, 22.736], [4.998, 7.849, 23.026], [1.499, 2.6, 23.024], [10.249, 5.186, 24.124], [6.55, 1.461, 12.529], [6.87, 1.017, 17.074], [1.369, 10.276, 20.428], [4.997, 2.599, 23.028], [6.746, 1.191, 22.543], [5.081, 2.223, 20.898], [8.347, 7.621, 16.791], [0.729, 9.67, 17.395], [8.175, 8.648, 18.644], [5.038, 7.095, 16.445], [10.347, 7.519, 18.79], [3.539, 9.366, 15.685], [3.912, 2.871, 15.759], [5.142, 2.235, 17.27], [8.295, 2.678, 17.069], [7.834, 10.338, 13.093], [6.737, 5.979, 16.818], [7.776, 3.286, 14.82], [0.931, 6.292, 15.794], [10.322, 1.206, 16.784], [5.89, 4.004, 15.34], [3.092, 7.408, 18.631], [0.094, 4.56, 16.258], [3.76, 7.394, 12.499], [3.22, 2.123, 19.141], [8.54, 10.279, 20.29], [10.36, 8.096, 16.119]]}, "structure_after_r2SCAN": {"cell_angstrom": [10.5, 10.5, 30.0], "elements": "O Si O Si O O O Si O O Si Si O O Si Si O Si O Si O O O O O O Si O O Si Si O Si O O O O O O O O O Si O Si Si Si Si O O O O O O O O Si Si O O O O Si Si O O Si O O O O Si O O Hf O Hf O O O O O O O Hf Hf O Hf O O O O O O O O O O O Hf O Hf O O O Hf Hf O Hf O Hf O O O O Hf O O O O O Hf Hf Hf O Hf O Hf O O O O O Hf Hf O Hf Hf Hf O Hf O Hf O O O O Ce O O O Y O O Ce Y Ce O Y O O Ce O O O Y", "tags": "1001101011100111000101100011100111001000000110010111100010001011001111101211211111111112221221112222222121112221222121212221111122212112222111221111111111111111111111", "positions_angstrom": [[7.194, 3.678, 11.722], [8.084, 5.656, 6.869], [2.458, 1.23, 8.066], [0.621, 1.876, 12.055], [4.095, 6.115, 10.177], [4.621, 7.228, 5.774], [2.626, 3.097, 10.063], [8.967, 0.831, 7.454], [7.053, -0.183, 14.777], [5.695, 8.271, 10.775], [3.064, 3.363, 11.59], [7.81, 8.662, 7.071], [7.625, 8.585, 8.704], [8.306, 6.835, 10.846], [3.084, 6.305, 11.434], [6.63, 9.215, 9.838], [8.011, 5.58, 8.498], [2.859, 3.557, 6.036], [8.404, 7.239, 6.542], [8.016, 6.636, 12.446], [5.014, 1.647, 7.512], [8.577, 7.823, 13.341], [9.752, 2.738, 12.102], [6.356, 9.006, 6.439], [0.539, 3.223, 8.234], [4.599, 8.04, 8.238], [6.093, 2.49, 11.556], [9.335, 4.482, 10.381], [2.351, 9.335, 13.033], [5.016, 5.669, 6.188], [3.93, 6.607, 8.664], [7.622, 9.982, 10.865], [1.226, 7.386, 9.473], [2.764, 4.877, 12.036], [9.648, 1.973, 6.505], [4.716, 5.544, 7.766], [0.845, 1.125, 10.61], [10.43, 6.488, 9.222], [6.643, 5.344, 6.104], [5.637, 10.237, 9.028], [2.336, 6.854, 8.422], [2.965, 3.714, 7.648], [6.07, 1.26, 8.659], [6.414, 6.738, 12.71], [3.69, 9.685, 14.013], [10.417, 3.417, 6.715], [4.815, 8.59, 6.708], [0.77, 9.691, 13.027], [9.85, 0.458, 8.748], [-0.098, 9.486, 11.543], [-0.017, 9.227, 14.369], [1.972, 2.608, 12.503], [1.747, 7.081, 10.977], [3.967, 4.629, 5.441], [7.546, 1.38, 8.012], [0.984, 8.976, 9.313], [5.294, 7.84, 12.298], [3.644, 0.997, 6.923], [3.87, 9.921, 6.493], [9.304, 4.615, 6.484], [4.583, 2.965, 11.93], [1.226, 3.705, 5.733], [9.01, 5.908, 9.711], [8.776, 3.986, 11.8], [8.76, 9.914, 6.666], [3.258, 1.998, 5.677], [0.19, 10.236, 10.005], [3.703, 0.761, 14.218], [6.016, 2.144, 9.987], [8.767, 5.24, 12.854], [0.48, 0.785, 13.202], [2.073, 2.758, 8.6], [3.27, 3.127, 17.927], [3.052, 7.483, 22.36], [8.262, 2.092, 18.83], [8.323, 6.1, 20.478], [1.299, 6.368, 22.645], [1.346, 6.098, 20.487], [5.8, 8.619, 17.668], [6.551, 3.234, 18.355], [5.117, 9.198, 13.177], [9.967, 3.228, 18.305], [4.718, 3.535, 20.092], [9.228, 1.878, 14.752], [2.958, -0.674, 20.011], [3.149, 4.917, 19.953], [6.598, 0.563, 18.754], [10.05, 8.955, 23.748], [8.298, 2.553, 24.174], [4.797, 2.552, 24.181], [10.172, 0.632, 18.434], [8.301, -0.253, 24.123], [1.302, 7.807, 24.172], [1.18, 1.904, 16.497], [7.94, 3.978, 15.567], [1.425, 3.622, 19.919], [10.049, 7.483, 22.358], [8.298, 7.805, 24.174], [4.799, 4.996, 24.124], [3.051, 3.703, 23.75], [10.046, -0.294, 22.163], [3.052, 8.952, 23.75], [1.296, 4.997, 24.117], [4.661, 8.765, 20.233], [1.295, -0.252, 24.12], [9.982, -0.432, 20.131], [10.053, 4.689, 20.025], [8.292, 3.606, 20.203], [6.55, 8.953, 23.75], [3.052, 2.233, 22.359], [8.298, 1.117, 22.648], [8.45, 0.96, 20.532], [6.546, 2.234, 22.36], [3.051, -0.294, 22.168], [4.8, 7.804, 24.177], [1.415, 2.059, 18.647], [6.544, 4.957, 22.168], [2.763, 8.704, 18.284], [6.547, 7.484, 22.358], [8.412, 9.176, 16.749], [10.049, 4.955, 22.164], [8.298, 6.368, 22.648], [6.548, 3.702, 23.752], [1.297, 7.302, 18.691], [1.23, 0.868, 20.47], [6.3, -0.772, 20.236], [4.793, 5.984, 20.575], [4.107, 7.764, 17.033], [1.302, 2.555, 24.174], [3.051, 4.956, 22.166], [4.803, -0.253, 24.126], [6.511, 5.945, 18.497], [8.301, 4.994, 24.118], [4.825, 1.993, 18.774], [6.474, 4.734, 20.072], [10.05, 2.231, 22.359], [4.799, 6.366, 22.649], [1.301, 1.117, 22.646], [10.05, 3.703, 23.747], [6.67, 1.42, 12.615], [6.692, -0.288, 16.874], [1.04, 8.774, 20.103], [4.798, 1.116, 22.65], [6.548, -0.292, 22.166], [4.844, 0.815, 20.52], [8.077, 6.476, 16.376], [0.215, 8.112, 17.16], [8.253, 7.255, 18.322], [4.675, 6.286, 15.974], [10.132, 5.986, 18.501], [3.632, 8.867, 15.395], [3.47, 2.216, 15.814], [5.198, 1.206, 16.698], [8.087, 1.342, 16.872], [7.953, 10.028, 12.969], [6.247, 5.068, 16.523], [6.963, 2.262, 14.914], [0.291, 5.287, 15.222], [9.99, 0.107, 16.266], [5.26, 3.439, 15.167], [2.93, 6.142, 18.305], [-0.447, 3.566, 15.918], [3.872, 7.154, 12.515], [3.065, 0.774, 18.63], [8.239, 8.938, 19.831], [9.828, 7.226, 15.348]]}, "run_times": ["melt and quench of 2 cells with the learned potential PET-MAD, 64 runs (166 atoms): 2,122 to 6,489 s each on 4 vCPUs (AMD EPYC, Intel Xeon).", "r²SCAN relaxation, 128 runs (166 atoms): 437 to 18,633 s each on 16 vCPUs (AMD EPYC, Intel Xeon).", "HSE06 single point, 4 runs (166 atoms): 492 to 839 s each on 16 vCPUs (AMD EPYC)."]}